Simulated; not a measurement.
{"formula": "La4YP5", "space_group": "I4/m", "property": "optical response and colour of a metal", "method": {"name": "r²SCAN+rVV10", "program": "dft", "known_error": "In our tests on 21 metals, its reflectance near 633 nm missed the measured one by 4 percentage points in the median, but by 19 to 28 in copper, TiN and AuAl₂, and in an earlier test by 38 in VN."}, "notes": ["The spectrum is that of independent particles, without local fields or spin–orbit coupling. The free electrons' damping isn't calculated, but taken as 0.1 eV. The transitions between bands are smeared by 0.1 eV, and their lifetimes, which would smooth peaks and dips, are left out.", "A reflectance is a flat surface's at normal incidence, and the colour is that of its mirror reflection in daylight. They and ε are means over polarisations. The film is free-standing and has that mean ε, and the sunlight is AM1.5G. The sphere is far smaller than the wavelength, and a value for a range is a mean over photon energy. The dip is the lowest clear local minimum from 390 to 750 nm, and its place is only rough.", "r²SCAN+rVV10 misplaces the f levels of La, so the transitions from or to them are unreliable."], "caution": "Some of these results are doubtful; see the notes after them.", "structure": {"cell": {"a": 9.446, "c": 5.986}, "sites": [["La", "8h", 0.201, 0.4014, 0], ["Y", "2a", 0, 0, 0], ["P", "2b", 0, 0, 0.5], ["P", "8h", 0.0972, 0.7076, 0]], "relaxed_in": "r²SCAN+rVV10", "starting_structure": "a calculated one from the Alexandria database"}, "values": {"unscreened_plasma_energy_of_free_electrons_eV": null, "polarisation_of_plasmon_and_onset": "none, as they are those of the mean ε", "lowest_plasmon_eV": null, "interband_onset_eV": null, "reflectance_percent": {"450 nm": 32, "550 nm": 31, "633 nm": 34, "650 nm": 34}, "permittivity_at_633_nm": {"ε1": 8.3, "ε2": 8.4}, "dip_in_reflectance": {"wavelength_nm": 480, "reflectance_percent": 30}, "interband_ε2": {"0.5 eV": 10, "0.75 eV": 10, "1 eV": 9.3, "1.25 eV": 8.4, "1.5 eV": 8.1, "2 eV": 8.3, "3 eV": 8.0, "5 eV": 7.7}, "colour_CIELAB": {"L*": 63, "a*": 3, "b*": 0, "C*": 3}, "sunlight_absorbed_by_an_opaque_piece_percent": 66, "daylight_through_a_10_nm_film_percent": 47, "width_of_hyperbolic_range_eV": 0.0, "absorption_of_a_small_sphere_in_water_um2_per_um3": {"400 to 700 nm": 10, "700 to 1350 nm": 4.7}, "mean_interband_ε2_from_800_to_2500_nm": 9.3}, "ground_state": {"method": "r²SCAN+rVV10", "program": "dft", "energy_above_hull_meV_per_atom": 20, "magnetic_order": "none"}, "notes_on_the_results": {"notes": ["In this method it is a semimetal, whose few free carriers depend on how the Fermi level is smeared. Their plasma energy comes out about 0.6 eV, which is too rough to count as a value, and the plasmon gets none either.", "Up to 8 eV, the mean ε₂ of the transitions between bands has local peaks of 11 at 0.7 eV, 10 at 4.3 eV and 9.2 at 6.4 eV. It is already over 1 at 0.3 eV, the lowest energy that is looked at, so no onset is given.", "The absorption of a small sphere of it in water has no strong, clear peak between 0.5 and 5 eV, but rises to 52 μm² per μm³ by 5 eV. The sphere's plasmon needs ε₁ near −3.5 and a small ε₂.", "The remaining notes are on the crystal's structure and ground state.", "The ground state's bands, in r²SCAN+rVV10, touch or overlap only slightly, and that functional can close a real gap."]}, "run_times": {"this_property": ["r²SCAN+rVV10 single point with independent-particle optics (10 atoms, 256 k-points, 128-point k-mesh for the optics, 168 bands, k·p interpolation between the k-points): 31 s on 16 vCPUs (AMD EPYC)."]}}